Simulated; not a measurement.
{"formula": "PtCuZn2", "space_group": "Pmmn", "property": "plasma frequency and Fermi velocity", "method": {"name": "r²SCAN", "program": "The DFT code and BoltzTraP2 26.3.1", "known_error": "In our tests on 28 metals, its plasma frequencies missed the measured ones by 13% in the median and were mostly too high, most of all in the magnets Fe and FeSn, at 1.7 and 2.6 times the measured."}, "notes": ["BoltzTraP2 interpolated the bands from 784 irreducible k-points. The sums over the Fermi surface are at 300 K, without spin–orbit coupling. The plasma frequency is Drude's, unscreened. All electrons are taken to have one mean free path λ, which isn't calculated. Correlations that make electrons heavier are left out."], "structure": {"origin_choice": 2, "cell": {"a": 4.358, "b": 5.419, "c": 4.548}, "sites": [["Pt", "2a", 0.25, 0.25, 0.1899], ["Cu", "2b", 0.25, 0.75, 0.1774], ["Zn", "4e", 0.25, 0.0015, 0.6877]], "relaxed_in": "r²SCAN", "starting_structure": "a calculated one from the Open Quantum Materials Database"}, "values": {"plasma_frequency_eV": 7.27, "rms_fermi_velocity_1e5_m_per_s": 9.4, "resistivity_times_mean_free_path_1e-16_ohm_m2": 9.37, "lowest_plasma_frequency_eV": 5.86, "highest_plasma_frequency_eV": 8.32, "resistivity_times_mean_free_path_along_best_axis_1e-16_ohm_m2": 7.4, "resistivity_times_mean_free_path_along_worst_axis_1e-16_ohm_m2": 13.2}, "ground_state": {"method": "r²SCAN", "program": "dft", "energy_above_hull_meV_per_atom": 0, "magnetic_order": "none"}, "notes_on_the_results": {"notes": ["The plasma frequency is 8.32 eV along a, 7.41 along c and 5.86 along b, with a root mean square of 7.27. On their own k-mesh, these sums have 0.31 states per eV and atom at the Fermi level.", "The resistivity times λ is 7.40 × 10⁻¹⁶ Ω m² along a, 9.13 along c and 13.2 along b, with a harmonic mean of 9.37."]}, "run_times": {"this_property": ["r²SCAN single point with band energies (8 atoms, 420 k-points, bands at 128 k-points): 22 s on 4 vCPUs (AMD EPYC).", "r²SCAN single point with band energies, 4 runs (8 atoms, 420 k-points): from 11 s (bands at 784 k-points) to 17 s (bands at 320 k-points) on 16 vCPUs (AMD EPYC), summing to 55 s.", "BoltzTraP2, band interpolation and Boltzmann transport, 3 runs (8 atoms, 6 bands): from 10 s (128 irreducible k-points) to 13 s (784 irreducible k-points) on 4 vCPUs (AMD EPYC), summing to 34 s.", "Together these used 18 vCPU-minutes."]}}